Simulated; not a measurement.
{"formula": "Cu5AuGe2", "space_group": "I4/mmm", "property": "optical response and colour of a metal", "method": {"name": "r²SCAN", "program": "dft", "known_error": "In our tests on 21 metals, its reflectance near 633 nm missed the measured one by 4 percentage points in the median, but by 19 to 28 in copper, TiN and AuAl₂, and in an earlier test by 38 in VN."}, "notes": ["The spectrum is that of independent particles, without local fields or spin–orbit coupling. The free electrons' damping isn't calculated, but taken as 0.1 eV. The transitions between bands are smeared by 0.1 eV, and their lifetimes, which would smooth peaks and dips, are left out.", "A reflectance is a flat surface's at normal incidence, and the colour is that of its mirror reflection in daylight. They and ε are means over polarisations. The film is free-standing and has that mean ε, and the sunlight is AM1.5G. The sphere is far smaller than the wavelength, and a value for a range is a mean over photon energy. The dip is the lowest clear local minimum from 390 to 750 nm, and its place is only rough.", "r²SCAN puts the filled d bands of Cu too high, so any transitions from them begin too low, in a true metal by some tenths of an eV.", "The lowest plasmon is taken as the first energy at which ε₁ rises through zero with an ε₂ under 2, or under 5 if that zero is sharp. The strongest peak of energy loss can lie far higher. Over 8 eV ε₁ often grazes zero, so the plasmon can be many eV wide, and another zero could have counted. Its energy hasn't been tested against measurement."], "values": {"unscreened_plasma_energy_of_free_electrons_eV": 7.81, "polarisation_of_plasmon_and_onset": "none, as they are those of the mean ε", "lowest_plasmon_eV": 16.1, "interband_onset_eV": null, "reflectance_percent": {"450 nm": 47, "550 nm": 59, "633 nm": 82, "650 nm": 84}, "permittivity_at_633_nm": {"ε1": -14, "ε2": 6.2}, "dip_in_reflectance": {"wavelength_nm": 420, "reflectance_percent": 45}, "interband_ε2": {"0.5 eV": 63, "0.75 eV": 36, "1 eV": 38, "1.25 eV": 23, "1.5 eV": 12, "2 eV": 5.3, "3 eV": 11, "5 eV": 6.6}, "plasmonic_quality_−ε1/ε2_at_633_nm": 2.3, "colour_CIELAB": {"L*": 83, "a*": 11, "b*": 15, "C*": 19}, "sunlight_absorbed_by_an_opaque_piece_percent": 24, "daylight_through_a_10_nm_film_percent": 44, "width_of_hyperbolic_range_eV": 0.0, "absorption_of_a_small_sphere_in_water_um2_per_um3": {"400 to 700 nm": 23, "700 to 1350 nm": 1.8}, "mean_interband_ε2_from_800_to_2500_nm": 32}, "structure": {"cell": {"a": 5.37, "c": 7.434}, "sites": [["Cu", "2a", 0, 0, 0], ["Cu", "8f", 0.25, 0.25, 0.25], ["Au", "2b", 0, 0, 0.5], ["Ge", "4c", 0, 0.5, 0]], "relaxed_in": "r²SCAN", "starting_structure": "a calculated one from the Alexandria database"}, "ground_state": {"method": "r²SCAN", "program": "dft", "energy_above_hull_meV_per_atom": 109, "magnetic_order": "none"}, "notes_on_the_results": {"notes": ["With the transitions between bands, the lowest plasmon lies at 16.10 eV, where the mean ε₁ rises through zero and ε₂, with the free electrons' part, is 0.89.", "Up to 8 eV, the mean ε₂ of the transitions between bands has a local peak of 13 at 3.2 eV. It is already over 1 at 0.3 eV, the lowest energy that is looked at, so no onset is given. A clear window, in which it stays under 1 just above the plasmon, is looked for only where the plasmon lies under 5 eV.", "At 633 nm, depending on the polarisation, it reflects 84% across c and 78% along c, a contrast of 6 points.", "Between 0.5 and 5 eV, a small sphere of it in water absorbs with its most prominent peak at 2.31 eV, where its cross-section for each volume is 31 μm² per μm³ and ε is −4.6 + 7.7i for the polarisation that absorbs most. By 5 eV that cross-section has risen further, to 76. The sphere's plasmon needs ε₁ near −3.5 and a small ε₂.", "From 2.94 eV to 3.01 eV, ε₁ is negative for one polarisation and positive for another. But to count as hyperbolic it has to be larger in size than ε₂ in both, and no such range is 0.05 eV wide. Within that stretch it comes nearest at 2.96 eV, where ε is −0.90 + 11i across c and 0.06 + 11i along c."]}, "run_times": {"this_property": ["r²SCAN single point with independent-particle optics (8 atoms, 8×8×8 k-mesh, 107 bands, k·p interpolation between the k-points): 76 s on 4 vCPUs (AMD EPYC)."]}}